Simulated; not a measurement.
{"formula": "Ti8MnPd3", "space_group": "P4/mmm", "property": "magnetic ground state among collinear orders", "method": {"name": "r²SCAN", "program": "dft", "known_error": "On metals of V to Ni other than oxides and halides in our tests, it told rightly whether a magnet has a net moment or is an antiferromagnet in 82 of 96, made strong magnets' net moments 14% too large on average, and gave moments to 13 of 22 that have no magnetic order. Its competing phases and elements may have used any of our builds. Put on one zero, their energies agreed within 0.13 meV per atom in nine of ten, but about one magnetic run in fifty ended in another state."}, "notes": ["The moments are spins alone, and a site's is that within a sphere whose radius is about 0.4 of its atom's shortest bond.", "A label such as Ti1 counts that element's sites, in the structure's order.", "Plain r²SCAN's moments in the antiferromagnetic metals that we tested were about right where the measured ones are large, but 1 to 2 μB too high where those are about 2 μB or less. Plain r²SCAN also gives moments, small or large, to many metals that have no magnetic order."], "caution": "Some of these results are doubtful; see the notes after them.", "structure": {"cell": {"a": 3.112, "c": 19.569}, "sites": [["Ti", "2g", 0, 0, 0.1643], ["Ti", "2g", 0, 0, 0.3302], ["Ti", "2h", 0.5, 0.5, 0.0765], ["Ti", "2h", 0.5, 0.5, 0.417], ["Mn", "1a", 0, 0, 0], ["Pd", "1b", 0, 0, 0.5], ["Pd", "2h", 0.5, 0.5, 0.2476]], "relaxed_in": "r²SCAN", "starting_structure": "a calculated one, made by putting other elements into a structure from the Materials Project or the Crystallography Open Database and relaxing it with the learned potential PET-OMat"}, "values": {"magnetic_order": "antiferromagnetic", "kind_of_order_is_decided_in_this_method": false, "net_moment_μB_per_formula_unit": 0.0, "site_moments_μB": {"Ti1": [0.16, -0.16], "Ti3": [0.48, -0.48], "Mn": [2.82, -2.82]}, "list_of_orders": [{"order": "the ground state's order (spins opposed in none of the Mn–Mn pairs at 3.11 Å, none at 4.39 Å and all at 19.61 Å)", "energy_meV_per_magnetic_atom": -2.6}, {"order": "parallel spins", "energy_meV_per_magnetic_atom": 0}, {"order": "spins opposed in 1/4 of the Mn–Mn pairs at 3.11 Å, half at 4.39 Å and none at 19.61 Å", "energy_meV_per_magnetic_atom": 51}, {"order": "spins opposed in half of the Mn–Mn pairs at 3.11 Å, half at 4.39 Å and none at 19.61 Å", "energy_meV_per_magnetic_atom": 72}, {"order": "spins opposed in all of the Mn–Mn pairs at 3.11 Å, none at 4.39 Å and none at 19.61 Å", "energy_meV_per_magnetic_atom": 143}]}, "ground_state": {"method": "r²SCAN", "program": "dft", "energy_above_hull_meV_per_atom": 23}, "notes_on_the_results": {"notes": ["By their coarse meshes of k-points, the list's energies can be several meV off.", "The magnetic order is undecided, since the lowest states are too close to rank with confidence. One of them has a net moment of 2.0 μB per formula unit, and the values are for another. Spins are parallel out to 18.93 Å, and opposed in all of the Mn–Mn pairs at 19.57 Å and in none at 19.68 Å. The spins form alternating (001) layers, 19.6 Å apart.", "This is the lowest state found from ten collinear starts. The list's distances and energies, per Mn, are from rougher runs with fewer k-points, on the structure relaxed from parallel spins. With the two compared states relaxed and with the full k-points, this state lies 3.0 meV per Mn below parallel spins. The list leaves out further states, from +95 up."]}}